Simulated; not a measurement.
{"formula": "Fr5PaO5", "space_group": "C2/m", "property": "electric field gradients and quadrupole couplings", "method": {"name": "r²SCAN+rVV10", "program": "our DFT code", "known_error": "In our tests on 74 crystals, 83 quadrupole couplings of various elements lay typically 10% from the measured ones, and within 25% four times in five, though small ones can be far off."}, "notes": ["The gradients are for atoms at rest. Vzz is the tensor's principal value of largest size. A coupling is the size of eQVzz/h, for the isotope's tabulated quadrupole moment Q (Stone, IAEA, INDC(NDS)-0833, 2021). A site's number counts its element's sites in the structure's order. The gradients are calculated with harder PAW data than usual, which can change the gradients at elements other than Pa by about a tenth.", "Spin–orbit coupling is left out, which can move the gradients at and beside Pa. In our tests it moved some heavy elements' by next to nothing, and Bi's in Bi₂Se₃ by over half.", "The remaining notes are on the crystal's structure and ground state.", "Nearly all the compounds of Fr from which the hull is built are copies of like elements' compounds, so a missing competing phase is likelier than usual.", "Few compounds of Pa have been made, so a missing competing phase is likelier than usual.", "Where empty 5f levels set the gap, that in r²SCAN+rVV10 can be far narrower than a hybrid functional's, and we haven't tested it against measurement.", "With spin–orbit coupling a gap in r²SCAN+rVV10 is usually too narrow, so it needn't be nearer the real one than the gap without."], "caution": "Some of these results are doubtful; see the notes after them.", "structure": {"cell": {"a": 13.644, "b": 5.449, "c": 8.295, "beta": 109.93}, "sites": [["Fr", "2a", 0, 0, 0], ["Fr", "4i", 0.3209, 0, 0.1865], ["Fr", "4i", 0.3329, 0, 0.6741], ["Pa", "2c", 0, 0, 0.5], ["O", "2d", 0, 0.5, 0.5], ["O", "4i", 0.1088, 0, 0.7497], ["O", "4i", 0.1225, 0, 0.3971]], "relaxed_in": "r²SCAN+rVV10", "starting_structure": "a guess, made by putting other elements into another crystal's structure, with its cell estimated from like compounds, by learned potentials and a fit to DFT's volumes"}, "values": {"sites": {"Fr1": {"Vzz_1e21_V_per_m2": -77.3, "asymmetry": 0.65}, "Fr2": {"Vzz_1e21_V_per_m2": 44.8, "asymmetry": 0.84}, "Fr3": {"Vzz_1e21_V_per_m2": 48.3, "asymmetry": 0.07}, "Pa": {"Vzz_1e21_V_per_m2": 73.8, "asymmetry": 0.07, "Vzz_axis": "along b"}, "O1": {"Vzz_1e21_V_per_m2": 3.58, "asymmetry": 0.17, "isotope": "17O", "quadrupole_coupling_size_MHz": 2.22, "highest_NQR_line_MHz": 0.661}, "O2": {"Vzz_1e21_V_per_m2": 1.6, "asymmetry": 0.25, "isotope": "17O", "quadrupole_coupling_size_MHz": 0.992, "highest_NQR_line_MHz": 0.294}, "O3": {"Vzz_1e21_V_per_m2": 1.05, "asymmetry": 0.2, "isotope": "17O", "quadrupole_coupling_size_MHz": 0.651, "highest_NQR_line_MHz": 0.194}}}, "ground_state": {"method": "r²SCAN+rVV10", "program": "our DFT code", "energy_above_hull_meV_per_atom": 0, "magnetic_order": "none"}, "repeats": [{"of": "a calculation of field gradients", "report": ["Electric field gradients at Pa, by VASP in r²SCAN+rVV10, for the crystal at rest. Vzz is the tensor's principal value of largest size, in 10²¹ V/m², and η its asymmetry. Every atom is held where it was in our DFT code's calculation of the field gradients.", "Pa: Vzz = +77.6 along b and η = 0.06.", "Vzz at other sites: Fr1 −73.3, Fr2 +42.2 (with η = 0.87, so of unsure sign), Fr3 +46.0, O1 +3.70, O2 +1.65, O3 +1.08.", "Spin–orbit coupling is left out, which can move the gradients at and beside Pa.", "In our tests in r²SCAN, gradients of over 10²¹ V/m² differed between the two codes by 2.5% in the median, and by 14% or more at one site in ten. At Pa, our DFT code's come from harder PAW data than its usual ones.", "The number of sites follows from the structure, which the repeat holds, so it isn't checked."]}], "notes_on_the_results": {"notes": ["Where the asymmetry is near 1, Vzz's sign and axis say little."]}, "run_times": {"this_property": ["Our DFT code, r²SCAN+rVV10 single point with electric field gradients (11 atoms, 144 k-points, 800 eV cutoff): 49 s on 16 vCPUs (Intel Xeon)."]}}